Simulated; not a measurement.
{"formula": "BaSr4Zn", "space_group": "P4/mmm", "property": "electric field gradients and quadrupole couplings", "method": {"name": "r²SCAN", "program": "dft", "known_error": "These runs use the DFT code's usual PAW data, as the ground state did."}, "notes": ["The gradients are for atoms at rest. Vzz is the tensor's principal value of largest size. A coupling is the size of eQVzz/h, for the isotope's tabulated quadrupole moment Q (Stone, IAEA, INDC(NDS)-0833, 2021). A site's number counts its element's sites in the structure's order.", "The gradients are those of the magnetic state, whose order, uneven filling of the orbitals or slight distortion can give a site a gradient or an asymmetry that the structure's symmetry forbids. Where it makes a site's atoms differ, the largest is given. An NQR line leaves out the hyperfine field of that order, which would split it.", "The remaining notes are on the crystal's structure and ground state.", "r²SCAN can give a metal moments that are too large, or that the real one lacks, and can choose the wrong order."], "caution": "Some of these results are doubtful; see the notes after them.", "structure": {"cell": {"a": 4.09, "c": 17.251}, "sites": [["Ba", "1a", 0, 0, 0], ["Sr", "2g", 0, 0, 0.3933], ["Sr", "2h", 0.5, 0.5, 0.2001], ["Zn", "1d", 0.5, 0.5, 0.5]], "relaxed_in": "r²SCAN", "starting_structure": "a calculated one from the Alexandria database"}, "values": {"sites": {"Ba": {"Vzz_1e21_V_per_m2": -5.63, "asymmetry": 0.0, "isotope": "137Ba", "quadrupole_coupling_size_MHz": 32.1, "highest_NQR_line_MHz": 16.1}, "Sr1": {"Vzz_1e21_V_per_m2": 1.56, "asymmetry": 0.0, "isotope": "87Sr", "quadrupole_coupling_size_MHz": 11.5, "highest_NQR_line_MHz": 1.92}, "Sr2": {"Vzz_1e21_V_per_m2": -2.56, "asymmetry": 0.0, "isotope": "87Sr", "quadrupole_coupling_size_MHz": 18.9, "highest_NQR_line_MHz": 3.14}, "Zn": {"Vzz_1e21_V_per_m2": 0.31, "asymmetry": 0.0, "Vzz_axis": "along c", "isotope": "67Zn", "quadrupole_coupling_size_MHz": 0.921, "highest_NQR_line_MHz": 0.276}}}, "ground_state": {"method": "r²SCAN", "program": "dft", "energy_above_hull_meV_per_atom": null, "magnetic_order": "ferromagnetic", "kind_of_order_is_decided_in_this_method": false}, "notes_on_the_results": {"notes": ["At Zn, a coarser mesh of k-points changes the gradient by 11%.", "At Ba, Sr1 and Sr2, a coarser mesh of k-points may change the gradient by up to a quarter, or by 0.04 × 10²¹ V/m² where it is small.", "The remaining notes are on the crystal's structure and ground state.", "The magnetic order is undecided, since no order with opposed spins was tried.", "We don't give the energy above the hull, which is in doubt."]}, "run_times": {"this_property": ["r²SCAN single point with electric field gradients (6 atoms, 1,350 k-points, spin-polarised): 2.9 min on 4 vCPUs (Intel Xeon).", "r²SCAN single point with electric field gradients on a coarser k-mesh as a check (6 atoms, 676 k-points, spin-polarised): 74 s on 4 vCPUs (Intel Xeon).", "Together these used 16 vCPU-minutes."]}}